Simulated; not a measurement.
{"formula": "Bi3Se4", "space_group": "C2/m", "property": "orbital make-up of the electronic states", "method": {"name": "r²SCAN+rVV10, with Löwdin's projections of the states", "program": "our DFT code", "known_error": "In our tests on 61 crystals, our DFT code and VASP agreed within 0.05 eV on a centre and 1 point on a share nine times in ten, but another choice of orbitals often changes a share by 10 to 60% of itself, and typically moves a centre by 0.1 eV, or by 0.3 for an early metal's d and 0.7 for a metal's p."}, "notes": ["Our DFT code projects the states on free atoms' orbitals, made orthogonal by Löwdin's method, and our own script averages over energy, so counts and shares are approximate.", "A shell's centre is the mean energy of the middle 80% of its filled states, over all its element's atoms, and its marks are the means around their 10% and 90% points. Its count includes its share of the bonds, so a formally empty shell has one too.", "Energies are from the Fermi level, and states are counted down to −17 eV. A shell may have gaps between its marks, so its centre is a mean and needn't be a level. Weight in a distant band can pull a mark far out, and the centre too.", "Densities of states are of both spins, and are converged to about 5%, except beside narrow peaks and in dips. Those at the Fermi level are averaged over about 0.1 eV, so beside a steep edge they take in its tail.", "The rest of the states lies in shells that aren't named, such as most elements' outer s, or in no orbital, as between the atoms.", "These states are calculated without spin–orbit coupling, which would split Bi 6p and Se 4p."], "caution": "The crystal's structure or ground state is in some doubt; see the notes after the results.", "structure": {"cell": {"a": 15.53, "b": 4.094, "c": 7.39, "beta": 113.22}, "sites": [["Bi", "2a", 0, 0, 0], ["Bi", "4i", 0.2677, 0, 0.2816], ["Se", "4i", 0.1259, 0, 0.4535], ["Se", "4i", 0.3703, 0, 0.019]], "relaxed_in": "r²SCAN+rVV10", "starting_structure": "a calculated one from the Alexandria database"}, "values": {"filled_shells": {"Bi 6s": {"electrons_per_atom": 2.0, "centre_eV": -11.42, "lower_mark_eV": -14.6, "upper_mark_eV": -5.3}, "Bi 6p": {"electrons_per_atom": 2.4, "centre_eV": null, "lower_mark_eV": null, "upper_mark_eV": -1.4}, "Se 4p": {"electrons_per_atom": 4.5, "centre_eV": -3.49, "lower_mark_eV": -6.2, "upper_mark_eV": -2.0}}, "states_at_the_fermi_level_per_eV_per_atom": 0.31, "mean_states_per_eV_per_atom_in_ranges_from_the_fermi_level": {"−1.5 to 0 eV": 0.1, "−0.3 to 0 eV": 0.25, "0 to 0.3 eV": 0.4, "0 to 1.5 eV": 0.49}, "shares_at_the_fermi_level_percent": {"Bi 6p": 71, "Se 4p": 17, "Bi 6s": 1, "the rest": 12}, "states_at_the_fermi_level_per_eV_per_atom_of_its_element": {"Bi 6s": 0.006, "Bi 6p": 0.51, "Se 4p": 0.093}}, "ground_state": {"method": "r²SCAN+rVV10", "program": "our DFT code", "energy_above_hull_meV_per_atom": 110, "magnetic_order": "none"}, "notes_on_the_results": {"notes": ["Part of Bi 6p lies far down, among the s bands, which pull its lower mark down to −11.2 eV, and can pull its centre too, which comes out at −4.68 eV, so neither is given as a value.", "Within 1.5 eV of the Fermi level the density of states, per eV and atom and averaged over about 0.1 eV, is highest (0.79) at the upper end of that range. Unaveraged, it is under 0.002, as in a gap or a very light band, from about −1.28 to −0.83 eV.", "The remaining notes are on the crystal's structure and ground state.", "Another structure of this formula, one from Alexandria in space group R-3m, lies 34 meV per atom below the crystal.", "Spin–orbit coupling takes the ground state's density of states at the Fermi level from 0.31 to 0.42 per eV per atom."]}, "run_times": {"this_property": ["Our DFT code, r²SCAN+rVV10 single point with density of states (7 atoms, 486 k-points, 2,890-point k-mesh for the density of states): 55 s on 16 vCPUs (AMD EPYC)."]}}